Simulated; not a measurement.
{"formula": "Cu2Fe3Sb(PO4)6", "space_group": "P1", "property": "electric field gradients and quadrupole couplings", "method": {"name": "r²SCAN+U (U = 3 eV on Cu and 2.5 eV on Fe)", "program": "dft", "known_error": "In our tests on 74 crystals, none a known magnet or with a U, 83 quadrupole couplings lay typically 10% from the measured ones, but small ones can be far off, and in four salts with nearly degenerate d orbitals Fe's Mössbauer splittings were mostly 1.6 to 3 times too large."}, "notes": ["The gradients are for atoms at rest. Vzz is the tensor's principal value of largest size. A coupling is the size of eQVzz/h, for the isotope's tabulated quadrupole moment Q (Stone, IAEA, INDC(NDS)-0833, 2021). A site's number counts its element's sites in the structure's order.", "Spin–orbit coupling is left out, which can move the gradients at and beside Sb. In our tests it moved some heavy elements' by next to nothing, and Bi's in Bi₂Se₃ by over half.", "The gradients are those of the magnetic state, whose order, uneven filling of the orbitals or slight distortion can give a site a gradient or an asymmetry that the structure's symmetry forbids. Where it makes a site's atoms differ, the largest is given. An NQR line leaves out the hyperfine field of that order, which would split it.", "The remaining notes are on the crystal's structure and ground state.", "In our tests on ten oxides and oxychlorides of divalent Cu, the gap in r²SCAN with a U missed measured ones by 0.4 eV on average, and was from 1.0 too narrow to 0.4 too wide.", "r²SCAN+U can choose the wrong magnetic order, or give one to a crystal that really has none.", "Where Cu is beyond divalent, the gap and the moments can be false: r²SCAN with a U gave both to LaCuO₃, whose films are paramagnetic metals (Wang et al., arXiv:2504.07369, 2025).", "With a U, an order of the d orbitals can distort a crystal far more than it really does."], "caution": "Some of these results are doubtful; see the notes after them.", "values": {"sites": {"Cu1": {"Vzz_1e21_V_per_m2": -25.3, "asymmetry": 0.19, "Vzz_axis": "at 87° to its shortest bond (to O)", "isotope": "63Cu", "quadrupole_coupling_size_MHz": 135, "highest_NQR_line_MHz": 67.8}, "Cu2": {"Vzz_1e21_V_per_m2": 22.0, "asymmetry": 1.0, "isotope": "63Cu", "quadrupole_coupling_size_MHz": 117, "highest_NQR_line_MHz": 67.6}, "Fe1": {"Vzz_1e21_V_per_m2": 3.02, "asymmetry": 0.62}, "Fe2": {"Vzz_1e21_V_per_m2": 3.0, "asymmetry": 0.79}, "Fe3": {"Vzz_1e21_V_per_m2": 2.78, "asymmetry": 0.98}, "Sb": {"Vzz_1e21_V_per_m2": -3.33, "asymmetry": 0.41, "isotope": "121Sb", "quadrupole_coupling_size_MHz": 43.7, "highest_NQR_line_MHz": 12.7}, "P1": {"Vzz_1e21_V_per_m2": 3.64, "asymmetry": 0.21}, "P2": {"Vzz_1e21_V_per_m2": 3.5, "asymmetry": 0.29}, "P3": {"Vzz_1e21_V_per_m2": -3.8, "asymmetry": 1.0}, "P4": {"Vzz_1e21_V_per_m2": 4.99, "asymmetry": 0.37}, "P5": {"Vzz_1e21_V_per_m2": 3.34, "asymmetry": 0.35}, "P6": {"Vzz_1e21_V_per_m2": 3.52, "asymmetry": 0.37}, "O1": {"Vzz_1e21_V_per_m2": -11.8, "asymmetry": 0.91, "isotope": "17O", "quadrupole_coupling_size_MHz": 7.29, "highest_NQR_line_MHz": 1.96}, "O2": {"Vzz_1e21_V_per_m2": 10.0, "asymmetry": 0.92, "isotope": "17O", "quadrupole_coupling_size_MHz": 6.2, "highest_NQR_line_MHz": 1.66}, "O3": {"Vzz_1e21_V_per_m2": 9.77, "asymmetry": 0.79, "isotope": "17O", "quadrupole_coupling_size_MHz": 6.05, "highest_NQR_line_MHz": 1.66}, "O4": {"Vzz_1e21_V_per_m2": 9.86, "asymmetry": 0.19, "isotope": "17O", "quadrupole_coupling_size_MHz": 6.1, "highest_NQR_line_MHz": 1.82}, "O5": {"Vzz_1e21_V_per_m2": 9.86, "asymmetry": 0.66, "isotope": "17O", "quadrupole_coupling_size_MHz": 6.11, "highest_NQR_line_MHz": 1.71}, "O6": {"Vzz_1e21_V_per_m2": 10.6, "asymmetry": 0.12, "isotope": "17O", "quadrupole_coupling_size_MHz": 6.53, "highest_NQR_line_MHz": 1.95}, "O7": {"Vzz_1e21_V_per_m2": 10.5, "asymmetry": 0.89, "isotope": "17O", "quadrupole_coupling_size_MHz": 6.52, "highest_NQR_line_MHz": 1.76}, "O8": {"Vzz_1e21_V_per_m2": 9.44, "asymmetry": 0.52, "isotope": "17O", "quadrupole_coupling_size_MHz": 5.84, "highest_NQR_line_MHz": 1.67}, "O9": {"Vzz_1e21_V_per_m2": 9.97, "asymmetry": 0.27, "isotope": "17O", "quadrupole_coupling_size_MHz": 6.17, "highest_NQR_line_MHz": 1.82}, "O10": {"Vzz_1e21_V_per_m2": 10.3, "asymmetry": 0.11, "isotope": "17O", "quadrupole_coupling_size_MHz": 6.39, "highest_NQR_line_MHz": 1.91}, "O11": {"Vzz_1e21_V_per_m2": 10.4, "asymmetry": 0.16, "isotope": "17O", "quadrupole_coupling_size_MHz": 6.42, "highest_NQR_line_MHz": 1.92}, "O12": {"Vzz_1e21_V_per_m2": 14.2, "asymmetry": 0.32, "isotope": "17O", "quadrupole_coupling_size_MHz": 8.81, "highest_NQR_line_MHz": 2.59}, "O13": {"Vzz_1e21_V_per_m2": 10.1, "asymmetry": 0.18, "isotope": "17O", "quadrupole_coupling_size_MHz": 6.28, "highest_NQR_line_MHz": 1.87}, "O14": {"Vzz_1e21_V_per_m2": 9.72, "asymmetry": 0.21, "isotope": "17O", "quadrupole_coupling_size_MHz": 6.02, "highest_NQR_line_MHz": 1.79}, "O15": {"Vzz_1e21_V_per_m2": 15.5, "asymmetry": 0.12, "isotope": "17O", "quadrupole_coupling_size_MHz": 9.62, "highest_NQR_line_MHz": 2.88}, "O16": {"Vzz_1e21_V_per_m2": 9.86, "asymmetry": 0.29, "isotope": "17O", "quadrupole_coupling_size_MHz": 6.1, "highest_NQR_line_MHz": 1.8}, "O17": {"Vzz_1e21_V_per_m2": 9.4, "asymmetry": 0.6, "isotope": "17O", "quadrupole_coupling_size_MHz": 5.82, "highest_NQR_line_MHz": 1.64}, "O18": {"Vzz_1e21_V_per_m2": -12.9, "asymmetry": 0.57, "isotope": "17O", "quadrupole_coupling_size_MHz": 7.97, "highest_NQR_line_MHz": 2.27}, "O19": {"Vzz_1e21_V_per_m2": 10.6, "asymmetry": 0.05, "isotope": "17O", "quadrupole_coupling_size_MHz": 6.57, "highest_NQR_line_MHz": 1.97}, "O20": {"Vzz_1e21_V_per_m2": 14.8, "asymmetry": 0.17, "isotope": "17O", "quadrupole_coupling_size_MHz": 9.15, "highest_NQR_line_MHz": 2.73}, "O21": {"Vzz_1e21_V_per_m2": 9.83, "asymmetry": 0.88, "isotope": "17O", "quadrupole_coupling_size_MHz": 6.08, "highest_NQR_line_MHz": 1.64}, "O22": {"Vzz_1e21_V_per_m2": 11.8, "asymmetry": 0.88, "isotope": "17O", "quadrupole_coupling_size_MHz": 7.29, "highest_NQR_line_MHz": 1.97}, "O23": {"Vzz_1e21_V_per_m2": 10.1, "asymmetry": 0.83, "isotope": "17O", "quadrupole_coupling_size_MHz": 6.25, "highest_NQR_line_MHz": 1.7}, "O24": {"Vzz_1e21_V_per_m2": 9.88, "asymmetry": 0.83, "isotope": "17O", "quadrupole_coupling_size_MHz": 6.12, "highest_NQR_line_MHz": 1.66}}}, "structure": {"cell": {"a": 8.324, "b": 8.394, "c": 8.566, "alpha": 92.23, "beta": 118.19, "gamma": 118.44}, "sites": [["Cu", "1a", 0, 0, 0], ["Cu", "1a", 0.0057, 0.4915, 0.5018], ["Fe", "1a", 0.2904, 0.8601, 0.1503], ["Fe", "1a", 0.2941, 0.3599, 0.6532], ["Fe", "1a", 0.7093, 0.1414, 0.8493], ["Sb", "1a", 0.7135, 0.6409, 0.3536], ["P", "1a", 0.2036, 0.9624, 0.7523], ["P", "1a", 0.2075, 0.444, 0.9661], ["P", "1a", 0.4763, 0.7489, 0.5365], ["P", "1a", 0.5211, 0.2521, 0.4682], ["P", "1a", 0.7903, 0.5571, 0.0313], ["P", "1a", 0.7935, 0.0468, 0.2455], ["O", "1a", 0.0209, 0.759, 0.5838], ["O", "1a", 0.0325, 0.2441, 0.9471], ["O", "1a", 0.1648, 0.9438, 0.9113], ["O", "1a", 0.1715, 0.1133, 0.6824], ["O", "1a", 0.1779, 0.4408, 0.776], ["O", "1a", 0.2016, 0.6074, 0.0349], ["O", "1a", 0.2976, 0.582, 0.5525], ["O", "1a", 0.34, 0.1009, 0.2734], ["O", "1a", 0.363, 0.8162, 0.3887], ["O", "1a", 0.4192, 0.9931, 0.8058], ["O", "1a", 0.4256, 0.3339, 0.5299], ["O", "1a", 0.4283, 0.4695, 0.1178], ["O", "1a", 0.5693, 0.0016, 0.1788], ["O", "1a", 0.5733, 0.5278, 0.8925], ["O", "1a", 0.5868, 0.6719, 0.4805], ["O", "1a", 0.6539, 0.1955, 0.6156], ["O", "1a", 0.664, 0.9013, 0.7296], ["O", "1a", 0.7045, 0.4192, 0.4428], ["O", "1a", 0.806, 0.3927, 0.9834], ["O", "1a", 0.8182, 0.8849, 0.3128], ["O", "1a", 0.8327, 0.0527, 0.0869], ["O", "1a", 0.8328, 0.57, 0.2342], ["O", "1a", 0.9686, 0.2386, 0.4118], ["O", "1a", 0.9715, 0.7568, 0.0566]], "relaxed_in": "r²SCAN+U (U = 3 eV on Cu and 2.5 eV on Fe)", "starting_structure": "a calculated one from the Materials Project"}, "ground_state": {"method": "r²SCAN+U", "program": "dft", "energy_above_hull_meV_per_atom": 40, "magnetic_order": "ferrimagnetic"}, "notes_on_the_results": {"notes": ["By Löwdin's projections, Cu1's d orbitals hold 9.20 electrons, and dxy + dx²−y² − (dxz + dyz)/2 − dz² is −0.75, with z along the axis of Vzz; Cu2's d orbitals hold 9.20 electrons, and dxy + dx²−y² − (dxz + dyz)/2 − dz² is +0.64, with z along the axis of Vzz. These counts move charge from anions to cations, so they compare only between sites with like neighbours, and to about 0.03 electron. A positive imbalance makes Vzz more positive, but uneven p orbitals, which aren't counted, often outweigh it.", "Where the asymmetry is near 1, Vzz's sign and axis say little.", "The remaining notes are on the crystal's structure and ground state.", "The crystal's relaxation began in space group R3 with 36 atoms in the primitive cell, and didn't keep that symmetry.", "The electrons with a U may settle in several states, and this is the lowest that a search found in this cell."]}, "run_times": {"this_property": ["r²SCAN+U single point with electric field gradients (36 atoms, 144 k-points, spin-polarised): 6.7 min on 16 vCPUs (Intel Xeon).", "r²SCAN+U single point (36 atoms, 144 k-points, spin-polarised): 7.9 min on 16 vCPUs (Intel Xeon).", "Together these used 3.9 vCPU-hours."]}}